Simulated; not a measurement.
{"formula": "Pd2Si", "space_group": "Pnma", "property": "Bader charges", "method": {"name": "r²SCAN, with Bader's analysis of the density", "program": "our DFT code", "known_error": "In our tests on over 100 crystals, our DFT code's and VASP's mean charges of an element differed by 0.01 e in the median, and by about 0.3 e at most, in perchlorates, where our DFT code's match a calculation with all the electrons."}, "notes": ["Sites are numbered by element in the order of the structure's list, and are given only where an element's atoms differ by 0.05 e or more.", "A Bader charge is not an oxidation state: in a salt it's usually smaller, and in an alloy it also counts how the atoms share the space.", "Our own script averages the atoms' charges, and gives any maximum of the density on a bond between two like atoms of a non-metal or metalloid to those atoms.", "Electrons between the atoms, as in an electride, count as an atom's unless the density has a maximum there."], "values": {"mean_charges_e": {"Pd": -0.42, "Si": 0.85}, "charges_of_unlike_sites_e": {"Pd1": -0.23, "Pd2": -0.62}, "mean_basin_volumes_Å3": {"Pd": 16.0, "Si": 10.6}}, "structure": {"cell": {"a": 6.299, "b": 3.708, "c": 7.296}, "sites": [["Pd", "4c", 0.0294, 0.25, 0.1582], ["Pd", "4c", 0.1396, 0.25, 0.5707], ["Si", "4c", 0.2516, 0.25, 0.8767]], "relaxed_in": "r²SCAN", "starting_structure": "a calculated one from the Alexandria database"}, "ground_state": {"method": "r²SCAN", "program": "our DFT code", "energy_above_hull_meV_per_atom": 0, "magnetic_order": "none"}, "run_times": {"this_property": ["Our DFT code, r²SCAN single point with Bader charges (12 atoms, 500 k-points): 37 s on 4 vCPUs (AMD EPYC)."]}}